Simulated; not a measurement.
{"formula": "Sr2La6Cu7FeO20", "space_group": "Pm", "property": "magnetic moments under pressure", "method": {"name": "r²SCAN+U (U = 2.5 eV on Fe), from cells of slightly less and more volume with the shape and atoms relaxed, at 0 K", "program": "dft", "known_error": "In our tests of r²SCAN on three strongly magnetic metals, the net moment's fall with pressure was within 12% of the measured one in two of them, but three times too small in YFe₂, and in 29 crystals whose d ln m/d ln V was 1 or more, another meta-GGA found no magnetic order in half, and typically differed by a factor of two in the rest."}, "notes": ["The remaining notes are on the crystal's structure and ground state.", "r²SCAN+U can choose the wrong magnetic order, or give one to a crystal that really has none."], "caution": "Some of these results are doubtful; see the notes after them.", "structure": {"cell": {"a": 10.72, "b": 3.916, "c": 10.715, "beta": 90}, "sites": [["Sr", "1a", 0.0023, 0, -0.0007], ["Sr", "1a", 0.4496, 0, 0.4905], ["La", "1a", 0.22, 0, 0.2664], ["La", "1a", 0.2231, 0, 0.7665], ["La", "1a", 0.5002, 0, 0.9896], ["La", "1a", 0.7182, 0, 0.7111], ["La", "1a", 0.7393, 0, 0.21], ["La", "1a", 0.9497, 0, 0.4837], ["Cu", "1b", 0.1978, 0.5, 0.5199], ["Cu", "1b", 0.2536, 0.5, 0.0196], ["Cu", "1b", 0.473, 0.5, 0.2385], ["Cu", "1b", 0.6963, 0.5, 0.4617], ["Cu", "1b", 0.7542, 0.5, 0.9614], ["Cu", "1b", 0.9762, 0.5, 0.2404], ["Cu", "1b", 0.9763, 0.5, 0.7387], ["Fe", "1b", 0.474, 0.5, 0.7378], ["O", "1a", 0.1902, 0, 0.5234], ["O", "1a", 0.2598, 0, 0.022], ["O", "1a", 0.4738, 0, 0.233], ["O", "1a", 0.4745, 0, 0.7473], ["O", "1a", 0.7024, 0, 0.4605], ["O", "1a", 0.7481, 0, 0.9604], ["O", "1a", 0.9761, 0, 0.2456], ["O", "1a", 0.9749, 0, 0.7329], ["O", "1b", 0.0674, 0.5, 0.4023], ["O", "1b", 0.107, 0.5, 0.8577], ["O", "1b", 0.136, 0.5, 0.1495], ["O", "1b", 0.3126, 0.5, 0.6531], ["O", "1b", 0.3428, 0.5, 0.3577], ["O", "1b", 0.3876, 0.5, 0.9049], ["O", "1b", 0.5731, 0.5, 0.5861], ["O", "1b", 0.601, 0.5, 0.1168], ["O", "1b", 0.638, 0.5, 0.83], ["O", "1b", 0.817, 0.5, 0.335], ["O", "1b", 0.8492, 0.5, 0.6162], ["O", "1b", 0.8723, 0.5, 0.0896]], "relaxed_in": "r²SCAN+U (U = 2.5 eV on Fe)", "starting_structure": "a calculated one from the Materials Project"}, "values": {"log_moment_slope_with_log_volume": null, "hydrostatic_bulk_modulus_GPa": 147}, "ground_state": {"method": "r²SCAN+U", "program": "dft", "energy_above_hull_meV_per_atom": 0, "magnetic_order": "antiferromagnetic"}, "notes_on_the_results": {"notes": ["With 2% less and more volume (steps of 0.02 in ln V), and the shape and atoms relaxed, in the same magnetic order, the pressure changes by +3.10 and −2.78 GPa, which is a bulk modulus of 147 GPa. Each 1% of volume changes a by 0.39%, b by 0.24% and c by 0.38%, and the angles too.", "The integral of the spin density's size, which is 0.26 μB per atom, changes by −0.15% when squeezed and by −0.61% when stretched. Those make no single slope, as where the spin state changes. The squeezed side alone gives a d ln m/d ln V of 0.08 and the stretched side −0.31, and neither counts as a result.", "The remaining notes are on the crystal's structure and ground state.", "The crystal comes out as a metal with its U, which suits insulators: a U favours moments, and an order of charges or orbitals that would open a gap can be missed."]}, "run_times": {"this_property": ["r²SCAN+U relaxation in a fixed cell, 3 runs (72 atoms, 120 k-points, spin-polarised): from 9.6 min (5 steps) to 16 min (4 steps) on 16 vCPUs, summing to 36 min.", "r²SCAN+U relaxation in a fixed cell, 4 runs (72 atoms, 120 k-points, spin-polarised): from 8.4 min (4 steps) to 10 min (5 steps) on 32 vCPUs (Intel Xeon), summing to 36 min.", "Together these used 29 vCPU-hours."]}}